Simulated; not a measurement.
{"formula": "CaNi6Ga4", "space_group": "P-6m2", "property": "orbital make-up of the electronic states", "method": {"name": "r²SCAN, with Löwdin's projections of the states", "program": "our DFT code", "known_error": "In our tests on 61 crystals, our DFT code and VASP agreed within 0.05 eV on a centre and 1 point on a share nine times in ten, but another choice of orbitals often changes a share by 10 to 60% of itself, and typically moves a centre by 0.1 eV, or by 0.3 for an early metal's d and 0.7 for a metal's p."}, "notes": ["Our DFT code projects the states on free atoms' orbitals, made orthogonal by Löwdin's method, and our own script averages over energy, so counts and shares are approximate.", "A shell's centre is the mean energy of the middle 80% of its filled states, over all its element's atoms, and its marks are the means around their 10% and 90% points. Its count includes its share of the bonds, so a formally empty shell has one too.", "Energies are from the Fermi level, and states are counted down to −12 eV, or −17 for Ga 4s and Ga 4p. A shell may have gaps between its marks, so its centre is a mean and needn't be a level. Weight in a distant band can pull a mark far out, and the centre too.", "Densities of states are of both spins, and are converged to about 5%, except beside narrow peaks and in dips. Those at the Fermi level are averaged over about 0.1 eV, so beside a steep edge they take in its tail.", "The rest of the states lies in shells that aren't named, such as most elements' outer s, or in no orbital, as between the atoms. Most metals' empty p shells aren't projected on, so their neighbours' counts and shares take in part of that weight.", "The empty d shell of Ca is projected on for the shares, and not for the counts.", "The d shell of Ca is wide enough to take in part of the neighbours' states, so its weight at the Fermi level can be too high."], "structure": {"cell": {"a": 6.785, "c": 3.752}, "sites": [["Ca", "1a", 0, 0, 0], ["Ni", "3j", 0.5339, 0.4661, 0], ["Ni", "3k", 0.2078, 0.7922, 0.5], ["Ga", "1c", "1/3", "2/3", 0], ["Ga", "3k", 0.8011, 0.1989, 0.5]], "relaxed_in": "r²SCAN", "starting_structure": "a calculated one from the Alexandria database"}, "values": {"filled_shells": {"Ni 3d": {"electrons_per_atom": 8.9, "centre_eV": -1.87, "lower_mark_eV": -3.3, "upper_mark_eV": -0.9}, "Ga 4s": {"electrons_per_atom": 1.3, "centre_eV": -6.98, "lower_mark_eV": -9.7, "upper_mark_eV": -2.7}, "Ga 4p": {"electrons_per_atom": 2.5, "centre_eV": -3.53, "lower_mark_eV": -7.2, "upper_mark_eV": -1.1}}, "states_at_the_fermi_level_per_eV_per_atom": 0.46, "mean_states_per_eV_per_atom_in_ranges_from_the_fermi_level": {"−1.5 to 0 eV": 1.44, "−0.3 to 0 eV": 0.42, "0 to 0.3 eV": 0.51, "0 to 1.5 eV": 0.43}, "shares_at_the_fermi_level_percent": {"Ni 3d": 60, "Ga 4p": 24, "Ca 3d": 6, "Ga 4s": 4, "the rest": 6}, "states_at_the_fermi_level_per_eV_per_atom_of_its_element": {"Ca 3d": 0.3, "Ni 3d": 0.51, "Ga 4s": 0.049, "Ga 4p": 0.3}}, "ground_state": {"method": "r²SCAN", "program": "our DFT code", "energy_above_hull_meV_per_atom": 57, "magnetic_order": "none"}, "notes_on_the_results": {"notes": ["Within 1.5 eV of the Fermi level the density of states, per eV and atom and averaged over about 0.1 eV, is highest (3.54) at −1.30 eV. It stays above half of that from −1.73 to −0.98 eV, which reaches beyond those 1.5 eV. Within 1.5 eV of the Fermi level it is lowest (0.35) at the upper end of that range."]}, "run_times": {"this_property": ["Our DFT code, r²SCAN single point with density of states, 2 runs (11 atoms, 360 k-points, 2,178-point k-mesh for the density of states): 26 to 28 s each on 16 vCPUs (AMD EPYC).", "Of these, the runs added for the analysis of the shells (methods run: r²SCAN) used 6.9 vCPU-minutes.", "Of these, the runs added for the analysis of the Fermi level (methods run: r²SCAN) used 7.5 vCPU-minutes.", "A calculation may also rest on runs that weren't added for it."]}}